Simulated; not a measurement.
{"formula": "NbCr2", "space_group": "Fd-3m", "property": "the elastic constants, and the bulk, shear and Young's moduli, in HSE06+D3", "method": {"name": "small strains in HSE06, starting from the crystal as relaxed in HSE06+D3", "program": "dft", "run_in": "HSE06+D3", "in_general": "The crystal is relaxed in HSE06, with D3 dispersion if its ground state is in HSE06+D3 or has layers, chains or molecules, and strained slightly along each independent direction, in its magnetic order. Each cell's atoms are relaxed on a coarse k-mesh, and r²SCAN's change of stress on a fine one corrects for that, except in magnetic, correlated or nearly gapless insulators. The moduli are Hill's means at 0 K. The DFT code relaxes the crystal and each strained cell's atoms, and gives the stresses. Our own scripts combine them and fit the constants."}, "caution": "Some of these results are doubtful; see the notes after them.", "structure": {"origin_choice": 2, "cell": {"a": 6.788}, "sites": [["Nb", "8a", 0.125, 0.125, 0.125], ["Cr", "16d", 0.5, 0.5, 0.5]], "relaxed_in": "HSE06+D3", "starting_structure": "a measured one from the Crystallography Open Database"}, "values": {"bulk_modulus_in_HSE06+D3_in_GPa": null, "shear_modulus_in_HSE06+D3_in_GPa": null, "Young's_modulus_in_HSE06+D3_in_GPa": null}, "notes_on_the_results": {"notes": ["There are no reliable elastic constants in HSE06+D3. A strained cell lies 98.7 meV per atom lower than it would if its stress were linear in the strain, so the stresses give no reliable elastic constants. That can happen where a strain lets an open shell's orbitals or spins settle into another state, or where the crystal is near an instability.", "A linear fit to the stresses all the same gives, in GPa, C₁₁ = 302, C₁₂ = 130, C₄₄ = −0.6 (atoms relaxed under strains of about 2%). By those the crystal would be mechanically unstable. These numbers may be far off, and don't count as results."]}, "run_times": {"this_calculation": ["r²SCAN+rVV10 relaxation in a fixed cell for the elastic constants, 6 runs (6 atoms, 14×14×14 k-mesh, spin-polarised): from 17 s (1 step) to 2.9 min (3 steps) on 16 vCPUs, summing to 10 min.", "HSE06+D3 relaxation in a fixed cell for the elastic constants, 4 runs (6 atoms, 6×6×6 k-mesh, spin-polarised): from 27 s (1 step) to 7.1 min (5 steps) on 16 vCPUs (AMD EPYC), summing to 15 min.", "r²SCAN+rVV10 single point for the elastic constants, 10 runs (6 atoms): from 6 s (6×6×6 k-mesh) to 49 s (7×7×7 k-mesh, spin-polarised) on 4 vCPUs (AMD EPYC), summing to 5.9 min.", "r²SCAN+rVV10 single point for the elastic constants, 4 runs (6 atoms, 14×14×14 k-mesh, spin-polarised): 84 s to 1.8 min each on 16 vCPUs (AMD EPYC), summing to 6.0 min.", "HSE06+D3 single point for the elastic constants, 2 runs (6 atoms, 7×7×7 k-mesh, spin-polarised): 8.6 to 10 min each on 16 vCPUs (AMD EPYC).", "Together these used 14 vCPU-hours."]}}